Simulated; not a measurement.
{"formula": "InSe", "space_group": "R3m", "property": "point defect", "of": {"defect": "O on Se's site", "site": ["Se", "3a", 0, 0, 0.4938]}, "method": {"name": "r²SCAN+rVV10 supercell at one k-point, searched from several starting structures in PBEsol, corrected for its size, and set against HSE06's band edges, with the energies of the states that are stable or nearly so from a larger supercell of 128 atoms", "program": "VASP 6.6.1, with our DFT code for the band edges and the permittivity, and pydefect 0.10.1 for the correction", "known_error": "This sort of defect wasn't checked systematically, but donors' levels deeper than 0.1 eV were 0.4 eV from measured ones on average, and anion vacancies' 0.6 eV; formation energies were 0.5 eV off for Schottky and Frenkel pairs, nearly all in halides, and a like calculation of neutral oxygen vacancies was 0.8 eV off; those tests had no larger supercell."}, "notes": ["O₂ is taken as no richer than at 1000 K and 1 bar, and all else is at 0 K."], "caution": "Some of these results are doubtful; see the notes after them.", "values": {"host_band_gap_eV": 1.15, "stable_charges": [0], "transition_levels": [], "formation_energy_with_fermi_level_at_valence_band_top_eV": {"0": 0.88, "-1": 2.64}, "formation_energy_with_fermi_level_in_mid_gap_eV": 0.88, "growth_for_these_energies": {"favours_the_defect": "most", "chemical_potentials_from_elements_at_0_K_eV": {"O": -3.18, "Se": -1.31}, "in_equilibrium_with": ["elemental In", "solid In₂O₃ from the Materials Project"]}}, "structure": {"cell": {"a": 4.019, "c": 25.252}, "sites": [["In", "3a", 0, 0, 0], ["In", "3a", 0, 0, 0.1103], ["Se", "3a", 0, 0, 0.2832], ["Se", "3a", 0, 0, 0.4938]], "relaxed_in": "r²SCAN+rVV10", "starting_structure": "a calculated one from the Materials Project"}, "ground_state": {"method": "r²SCAN+rVV10", "program": "our DFT code", "energy_above_hull_meV_per_atom": 0, "magnetic_order": "none"}, "notes_on_the_results": {"notes": ["Charges from +2 to −2 were calculated, in a supercell of 48 atoms whose images lie 11.9 Å apart. There, at one mean-value k-point, away from Γ, VASP relaxed 33 defect structures with PBEsol, and then, with r²SCAN+rVV10, the best at each charge that the defect held. A relaxation stops, often at its first step in the second functional, once it is predicted to gain under 4 meV more in the first or 8 meV in the second, and that gain is counted. One that runs out of steps may have up to 50 meV left. The size correction (after Kumagai and Oba) uses a static permittivity of 7.6 to 10.7 by axis. Each of two sites of Se had its own search through the charges. The numbers here are for the site Se2, on which the defect costs least in r²SCAN+rVV10, to within 0.1 eV, in mid-gap.", "Aligned by the mean electrostatic potential, HSE06's valence-band top lies 0.18 eV below r²SCAN+rVV10's, and its conduction-band bottom 0.17 eV above r²SCAN+rVV10's, whose gap is 0.79 eV with the supercell's settings. Unless it is said below, a deep level stays put while those edges move, so its depth changes by that edge's shift.", "With r²SCAN+rVV10, VASP also relaxed the states that are stable or nearly so in a larger supercell, of 128 atoms whose images lie 16.1 Å apart, and corrected them likewise. That changed their energies by −0.01 eV at 0. The results include those changes, while the structures and any other state's energy are the first cell's. Counting from the valence-band top, the first cell alone gave no level in the gap.", "The defect is neutral at every Fermi level, with no level in the gap.", "At a charge of 0, it has 3 In at 2.17 Å, where Se had 3 In at 2.64 Å, and lies 0.8 Å off the site.", "The levels on the other site are only for information, and are from r²SCAN+rVV10's energies in the first supercell, counted from HSE06's valence-band top. On Se1 it costs as much in mid-gap, and has no level in the gap.", "With the Fermi level at the valence-band top, the formation energy is 4.12 eV at a charge of +2 and 4.67 eV at −2. By these runs those charges are never stable, and in a larger cell the defect may not keep them.", "At a charge of −1, where it isn't stable, the last carriers may be the band's own, which only so small a cell holds near the defect. An electron that might trap itself beside it wasn't sought. Only the nearest neighbours are listed, so longer bonds may be left out. An element's sites are numbered in the order in which the structure lists them.", "The remaining notes are on the crystal's structure and ground state.", "At its size, the gap in r²SCAN+rVV10 is typically 20 to 40% too narrow, by our tests, and can be under half the real one."]}, "run_times": {"this_property": ["Our DFT code, r²SCAN single point, 2 runs (4 atoms): 4 s (100 k-points) and 9 s (392 k-points) on 4 vCPUs (AMD EPYC).", "Our DFT code, r²SCAN single point with band energies, 3 runs (4 atoms): from 7 s (196 k-points, bands at 4 k-points) to 11 s (242 k-points, bands at 150 k-points) on 4 vCPUs (AMD EPYC), summing to 26 s.", "Our DFT code, HSE06 single point (4 atoms, 196 k-points): 27 s on 16 vCPUs (AMD EPYC).", "Our DFT code, r²SCAN DFPT Γ-point phonons, permittivity and Born charges with their ground state (4 atoms, 242 k-points, further k-points of its own for the field's response): 24 s on 16 vCPUs (AMD EPYC).", "pydefect, finite-size charge corrections, 35 runs: 2 to 3 s each on 4 vCPUs, summing to 82 s.", "Its runs, timed or not, include those on the perfect crystal, and any on an element, but not those behind its hull of competing phases."]}}